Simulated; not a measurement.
{"material": "amorphous Ta₅₄Pb₂₅Zr₂₁ oxide", "nominal_atomic_percent": {"O": 66.89, "Pb": 8.28, "Ta": 17.88, "Zr": 6.95}, "how_its_cells_were_made": "The learned potential PET-MAD-S 1.6 cooled 6 melts of about 101 atoms (starting temperature 4300 to 4500 K) at 95 to 99 K/ps, with its pressure corrected to DFT's, to 45% of their starting temperature, and then to 300 K in a few ps. VASP, in r²SCAN+rVV10 without spin, then relaxed each glass's atoms and volume at 0 K. Springs kept the hot anions from pairing. So fast a quench leaves more disorder than a real glass has, and the composition may really crystallise or unmix.", "cells": 6, "density": {"method": "The volume that VASP's r²SCAN+rVV10 gave after the learned potential's quench.", "known_error": "It was 4% from the measured density (root mean square) in 45 oxide glasses and dense films.", "g_per_cm3": 7.48}, "thermal_conductivity": {"method": "Calculated by the harmonic theory of Allen and Feldman, in r²SCAN+rVV10 without spin, by our plane-wave PAW DFT code. That relaxed each cell's atoms again at its volume, to 0.003 eV/Å, and found its force constants by perturbation theory, at 500 eV and Γ. They were interpolated to 4×4×4 wavevectors, with the long-ranged forces of the Born charges. A mode's diffusivity sums its couplings to the others by the heat flux, and we gave that sum's delta function a Gaussian's standard deviation of 0.96 to 1 meV, which is four spacings of the lower half of the modes. The modes have Bose–Einstein statistics, and the structure is frozen at every temperature. Anharmonicity, the long free paths of sound waves, any electrons' heat and a film's interfaces are left out.", "known_error": "It usually reads low, and it failed its check on films. For about 55 bulk oxide glasses at room temperature, it gave a median 0.8 of the measured value, and 0.65 to 1.1 for eight in ten. About a quarter of those were measured as diffusivities, which we multiplied by our own heat capacities. For 19 oxide and nitride films the median was 0.8 too, but that range was 0.5 to 1.6, and it predicted the changes between one laboratory's films no better than assuming none. In–Zn and In–Ga–Zn oxides read 0.45 to 0.75, and no oxide of Hf or Zr could be checked. Other temperatures are nearly unchecked, and the cold values can be much lower still, as Si₃N₄'s was at 100 K.", "numerical_tests": "In tests on three to fourteen oxide cells each, other k-points, a higher cutoff or HSE06 moved the value at 300 K by under 2%. Twice the atoms moved Al₂O₃'s by 2%, and SiO₂'s by −1 ± 8%. VASP's force constants, with our own sum, agreed within 3% in two cells.", "cautions": ["Some of these results are doubtful; see the notes after them."], "at_300_k_w_per_m_k": 0.601, "its_standard_error_over_the_cells": 0.02, "by_cell_at_300_k_w_per_m_k": {"1": 0.62, "2": 0.619, "3": 0.656, "4": 0.568, "5": 0.601, "6": 0.542}, "thermal_diffusivity_at_300_k_mm2_per_s": 0.279, "by_temperature_w_per_m_k": {"100 K": 0.313, "150 K": 0.421, "200 K": 0.5, "250 K": 0.558, "300 K": 0.601, "400 K": 0.655, "500 K": 0.687, "600 K": 0.706}, "notes_on_the_results": {"cautions": ["In cell 6, some interpolated modes away from Γ are imaginary, and are left out."]}}, "minimum_thermal_conductivity": {"method": "Cahill and Pohl's formula, for comparison, with the speeds of sound from Voigt's averages of VASP's r²SCAN+rVV10 elastic constants. For those a learned potential proposed how the ions follow a strain.", "known_error": "For about 75 oxides and nitrides, the value at 300 K was a median 1.0 times the measured one, and 0.7 to 1.6 for eight in ten. Such cells' Young's moduli average about a fifth under the measured ones, so the speeds are probably a tenth low.", "longitudinal_and_transverse_speeds_km_per_s": [3.61, 1.98], "at_300_k_w_per_m_k": 0.66, "at_high_temperature_w_per_m_k": 0.7}, "thermodynamics": {"method": "Our harmonic sums over the same r²SCAN+rVV10 modes of our DFT code, at constant volume.", "known_error": "They weren't checked against measurements. They leave out anharmonicity, expansion, the glass transition and the configurational entropy.", "heat_capacity_j_per_g_k": {"100 K": 0.136, "150 K": 0.191, "200 K": 0.233, "250 K": 0.265, "300 K": 0.288, "400 K": 0.318, "500 K": 0.335, "600 K": 0.346}, "vibrational_entropy_at_300_k_j_per_k_and_mole_of_atoms": 22.9, "zero_point_energy_mev_per_atom": 65.2}, "vibrations": {"method": "Our sums over the same harmonic r²SCAN+rVV10 modes and Allen–Feldman diffusivities of our DFT code, with the cells pooled. A participation ratio is 1 where all atoms share a mode's energy equally.", "known_error": "They weren't checked against measurements. In four cells of various glasses, VASP's wavenumbers agreed within about 5 cm⁻¹ (root mean square). So small a cell describes the lowest band poorly, and overstates a localised mode's participation ratio.", "columns": ["per cent of the modes", "their mean diffusivity in mm²/s", "per cent of the conductivity at 300 K", "their mean participation ratio at Γ", "per cent of the infrared intensity at Γ, by the Born charges of every cell"], "by_wavenumber_per_cm": {"0 to 50": [4.6, 0.434, 9.4, 0.13, 0.3], "50 to 100": [11.0, 0.318, 16.1, 0.21, 1.3], "100 to 150": [8.8, 0.303, 12.2, 0.31, 2.0], "150 to 200": [8.8, 0.271, 10.5, 0.36, 3.3], "200 to 250": [8.5, 0.264, 9.5, 0.36, 5.3], "250 to 300": [7.9, 0.267, 8.5, 0.35, 8.8], "300 to 350": [6.8, 0.264, 6.9, 0.35, 9.5], "350 to 400": [6.4, 0.255, 5.9, 0.32, 8.1], "400 to 450": [6.2, 0.233, 4.8, 0.26, 8.1], "450 to 500": [5.1, 0.206, 3.3, 0.22, 7.7], "500 to 550": [4.0, 0.218, 2.5, 0.19, 9.3], "550 to 600": [3.6, 0.24, 2.2, 0.19, 7.6], "600 to 650": [4.4, 0.252, 2.6, 0.19, 9.9], "650 to 700": [3.4, 0.265, 1.9, 0.2, 6.8], "700 to 750": [2.3, 0.32, 1.4, 0.19, 4.3], "750 to 800": [2.0, 0.338, 1.1, 0.2, 3.0], "800 to 850": [2.2, 0.207, 0.7, 0.18, 1.8], "850 to 900": [2.2, 0.148, 0.4, 0.13, 1.7], "900 to 950": [1.3, 0.076, 0.1, 0.08, 1.0], "950 to 1000": [0.3, 0.027, 0.0, 0.04, 0.2]}}, "dielectric_response": {"method": "Perturbation theory in r²SCAN+rVV10 by our DFT code, on a shifted 2×2×2 mesh, with the ions' part from the harmonic modes at Γ. One soft mode can dominate that part in a cell, so these are medians over every cell.", "known_error": "These weren't themselves checked against measurements. In 356 oxide cells both constants were a median 2% above those of a method in VASP, whose static constant erred by about 25% against measured oxides. That one was 1.6 to 1.8 times too high for five of nine films with much La or Zr, and only 0.4 to 0.6 of the four highest measured constants, those of Nb₂O₅, SrTa₂O₆, LaLuO₃ and a bismuth borate.", "electronic_dielectric_constant": 4.46, "static_dielectric_constant": 22.8, "mean_born_charges_e": {"O": -2.52, "Pb": 3.22, "Ta": 5.81, "Zr": 5.43}}, "run_times": ["r²SCAN+rVV10 relaxation, perturbation theory with a field and Allen–Feldman sums in our DFT code, 6 runs (100 to 102 atoms): 578 to 789 s each on 16 vCPUs (AMD EPYC)."]}